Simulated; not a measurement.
{"material": "Two layers of MoSi₂N₄, parallel, under a vertical pressure of 2 GPa", "series": ["Two layers of MoSi₂N₄, parallel: the vertical pressure changes"], "method": "Plane-wave PAW DFT in VASP, with static nuclei and a dipole correction, for a free-standing stack. It's relaxed in r²SCAN+rVV10 at 550 eV and 15×15 k-points, and again in each of rev-vdW-DF2, optB86b-vdW and LDA, on that method's own lattice. The lattice is the lone layer's. HSE06-D3(BJ) gives single points on the r²SCAN+rVV10 structures, at 450 eV and 6×6 k-points. Levels are generalised Kohn–Sham ones, on the mesh and the lines of symmetry, or for HSE06 on its mesh and at the main method's edges and valleys. Spin–orbit coupling is left out unless it's named, and starts with spin were tried in r²SCAN+rVV10. Each layer's type of structure is assumed, and it may never have been made in that form. The whole upper layer is shifted along the cell's long diagonal, and at each shift only its mean place in the plane is held. Each stacking keeps its symmetry, which in the hollows is threefold. Barriers and stresses are read from a Fourier series through those energies and slopes. The pressure is a constant force on the outermost atoms, whose work the energies include. Real bilayers switch by moving their walls, so the barrier gives no coercive field. The FFT grids are set by hand, so that compared runs share them, and VASP warns wherever one is under its accurate size.", "definitions": "In the eclipsed stacking the facing anions lie over each other, and the hollow ones are a third and two thirds of the cell's long diagonal from it. A stacking's letters are its planes' sites from the bottom, with capitals for the anions and a space between layers. Two layers are parallel if the sites run the same way from the first plane of each to its second. The binding energy is against the layers alone on the same lattice, per area of one interface, and a spacing is between the facing planes of atoms. The potential's step is the electrostatic potential in the vacuum above less that below, and so is positive where the dipole points up. An electron's vacuum level is that much higher below than above. The polarisation is the dipole per area, which is ε₀ times the step. The moved electrons are those that cross the middle of a gap as the layers are put together.", "known_errors": ["Against measurements, r²SCAN+rVV10's mean absolute error, as a share of their mean, is 16% for the steps of BN's and four dichalcogenides' parallel stacks of 2 to 6 layers (chiefly Wang et al., arXiv:2108.07659, and Cao et al., arXiv:2407.20303; 14 values, mostly too low; 18% in changes between like cases, with 13 of 16 the right way; mark met); 2.8% for a BN bilayer's steps up to 1.7 GPa (arXiv:2609.30491; 5 values, mostly too high; 13% in changes between like cases, with 10 of 10 the right way; mark met); 6% for the splittings at K between the layers of WSe₂ (2 values; 36% in changes between like cases, with 1 of 1 the right way; mark met); 7% for bilayers' shear modes (10 values, mostly too low; 29% in changes between like cases, with 4 of 4 the right way; mark met); 6% for their breathing modes (7 values, mostly too low; 48% in changes between like cases, with 5 of 5 the right way; mark met); 51% for a shear wall's width in WS₂ (Weston et al., arXiv:1911.12664, who don't define it; 1 value, too high; mark missed); 0.3% for hexagonal layers' lattice constants, against their bulk crystals' (11 values, mostly too high; 2.2% in changes between like cases, with 53 of 53 the right way; mark met); 1.6% for the distances between layers' middles, against their bulk crystals' (13 values, mostly too high; 3.4% in changes between like cases, with 67 of 67 the right way; mark met). The marks are our own, and were set beforehand.", "Barriers and binding energies weren't checked against measurements. In an early sample of these bilayers, the bridge's energy differs from the RPA's by 6% (40 cases, and 30% at worst) in r²SCAN+rVV10, and by 77% (40 cases, mostly above, and 124% at worst) in HSE06-D3(BJ). Neither the RPA nor HSE06-D3(BJ) has its own spacings, on which that energy depends steeply.", "The LDA has no long-range dispersion. Its binding energies in an early sample of bilayers differ from r²SCAN+rVV10's by 34% (144 cases, mostly below, and 50% at worst).", "In an early sample, Quantum ESPRESSO differs from VASP by 7% (47 cases, mostly below, and at worst −9.9 against +1.9 mV) in the step, and 11% (56 cases, mostly below, and 18% at worst) in the bridge's energy. Each such percentage is the sum of the differences' sizes over the sum of the values'. A later case can differ by more than the sample's worst.", "A Janus layer's own step differs between the codes through Quantum ESPRESSO's potentials, which were made for PBE. In one MoSSe layer its step is 11% under VASP's with PseudoDojo's and 5% over with SG15's, while harder potentials move VASP's by under 2%.", "Band edges and gaps weren't checked against measurements. These methods' gaps, HSE06's included, are usually under a free layer's quasiparticle gap."], "layers_from_the_bottom": [{"layer": "MoSi₂N₄", "structure": "of MoSi₂N₄'s type", "r²SCAN+rVV10": {"own_lattice_constant_A": 2.891, "strain_percent": 0.0, "size_of_its_own_step_V": 0.0}}], "symmetry": "The two hollow stackings are each other's mirror images, with the same energy and opposite dipoles. So only the first is listed, and the bridge and the eclipsed stacking have no vertical dipole.", "lattice_constant_A": {"r²SCAN+rVV10": 2.891, "rev-vdW-DF2": 2.903, "optB86b-vdW": 2.903, "LDA": 2.878}, "stackings": {"first hollow": {"sites": "AbBcBbA BcCaCcB", "spacing_A": {"r²SCAN+rVV10": 2.842, "rev-vdW-DF2": 2.829, "optB86b-vdW": 2.825, "LDA": 2.801}, "potential's_step_mV": {"r²SCAN+rVV10": 186.6, "rev-vdW-DF2": 199.9, "optB86b-vdW": 201.1, "LDA": 213.9, "HSE06-D3(BJ)": 183.2}, "upward_force_left_on_the_upper_layer_eV_per_A_per_cell": {"HSE06-D3(BJ)": -0.086}, "electrons_moved_up_1e12_per_cm2": {"r²SCAN+rVV10": [-4.03]}, "rise_of_the_mean_potential_at_the_atoms_between_the_layers_mV": {"r²SCAN+rVV10": 182.2, "rev-vdW-DF2": 195.1, "rev-vdW-DF2 with spin–orbit coupling": 195.1, "optB86b-vdW": 196.0, "LDA": 208.6, "HSE06": 178.6}, "shear_mode_of_rigid_layers_per_cm": {"r²SCAN+rVV10": 22.7, "rev-vdW-DF2": 22.2, "optB86b-vdW": 22.3, "LDA": 22.3}, "breathing_mode_of_rigid_layers_per_cm": {"r²SCAN+rVV10": 43.9, "rev-vdW-DF2": 42.8, "optB86b-vdW": 43.0, "LDA": 40.7}, "gap_eV": {"r²SCAN+rVV10": 1.679, "rev-vdW-DF2": 1.504, "rev-vdW-DF2 with spin–orbit coupling": 1.501, "optB86b-vdW": 1.506, "LDA": 1.484, "HSE06": 2.157}, "valence_and_conduction_edges_against_the_vacuum_above_eV": {"r²SCAN+rVV10": [-5.222, -3.542], "rev-vdW-DF2": [-5.318, -3.814], "rev-vdW-DF2 with spin–orbit coupling": [-5.319, -3.818], "optB86b-vdW": [-5.279, -3.773], "LDA": [-5.281, -3.797], "HSE06": [-5.631, -3.474]}, "their_places": {"r²SCAN+rVV10": ["Γ, with 94% and 6% on the layers from the bottom", "K, with 0% and 100% on the layers from the bottom"], "rev-vdW-DF2 with spin–orbit coupling": ["Γ, with 94% and 6% on the layers from the bottom", "K, with 0% and 100% on the layers from the bottom"], "HSE06": ["Γ, with 94% and 6% on the layers from the bottom", "K, with 0% and 100% on the layers from the bottom"]}}, "bridge": {"sites": "midway between the hollows", "energy_over_the_first_hollow_meV_per_cell": {"r²SCAN+rVV10": 19.39, "LDA": 17.96, "HSE06-D3(BJ)": 24.56}, "spacing_A": {"r²SCAN+rVV10": 2.916, "LDA": 2.885}, "upward_force_left_on_the_upper_layer_eV_per_A_per_cell": {"HSE06-D3(BJ)": -0.08}}, "eclipsed": {"sites": "AbBcBbA AbBcBbA", "energy_over_the_first_hollow_meV_per_cell": {"r²SCAN+rVV10": 104.85, "rev-vdW-DF2": 97.69, "optB86b-vdW": 98.82, "LDA": 88.41, "HSE06-D3(BJ)": 128.01}, "spacing_A": {"r²SCAN+rVV10": 3.275, "rev-vdW-DF2": 3.258, "optB86b-vdW": 3.251, "LDA": 3.278}, "upward_force_left_on_the_upper_layer_eV_per_A_per_cell": {"HSE06-D3(BJ)": -0.073}}}, "sliding_between_the_hollows": {"change_in_the_step_from_the_first_to_the_second_mV": {"r²SCAN+rVV10": -373.3, "rev-vdW-DF2": -399.8, "optB86b-vdW": -402.2, "LDA": -427.8, "HSE06-D3(BJ)": -366.4}, "half_the_change_in_polarisation_pC_per_m": {"r²SCAN+rVV10": 1.653, "rev-vdW-DF2": 1.77, "optB86b-vdW": 1.781, "LDA": 1.894, "HSE06-D3(BJ)": 1.622}, "methods_agree_on_that_change's_sign": "yes", "barrier_from_the_lower_hollow_meV_per_cell": {"r²SCAN+rVV10": 19.39, "LDA": 17.96}, "barrier_from_the_lower_hollow_meV_per_A2": {"r²SCAN+rVV10": 2.68, "LDA": 2.503}, "largest_shear_stress_out_of_the_lower_hollow_MPa": {"r²SCAN+rVV10": 805.0, "rev-vdW-DF2": 753.0, "optB86b-vdW": 760.0, "LDA": 754.0}}, "lone_wall_between_opposite_domains": {"model": "These are worked out from each method's sliding curve and the layer's stiffness, by the continuum Frenkel–Kontorova model of two flat sheets that share the strain, and not from a cell with a wall in it. A shear wall runs along the slip, and a tensile one across it. The width is the slip over its steepest gradient.", "layer's_C11_and_C12_N_per_m": {"r²SCAN+rVV10": [579.1, 167.3], "rev-vdW-DF2": [538.8, 154.8], "optB86b-vdW": [539.1, 155.6], "LDA": [560.1, 168.8]}, "shear_wall's_energy_eV_per_nm": {"r²SCAN+rVV10": 2.04, "rev-vdW-DF2": 1.92, "optB86b-vdW": 1.928, "LDA": 1.918}, "shear_wall's_width_nm": {"r²SCAN+rVV10": 5.78, "rev-vdW-DF2": 5.77, "optB86b-vdW": 5.74, "LDA": 5.8}, "tensile_wall's_energy_eV_per_nm": {"r²SCAN+rVV10": 3.421, "rev-vdW-DF2": 3.217, "optB86b-vdW": 3.233, "LDA": 3.245}, "tensile_wall's_width_nm": {"r²SCAN+rVV10": 9.69, "rev-vdW-DF2": 9.67, "optB86b-vdW": 9.62, "LDA": 9.82}}, "r²SCAN+rVV10_along_the_long_diagonal": {"shift_from_the_eclipsed_stacking_A": [0.0, 0.835, 1.669, 2.086, 2.504], "energy_meV_per_cell": [104.85, 59.2, 0.0, 10.61, 19.39], "spacing_A": [3.275, 3.058, 2.842, 2.874, 2.916], "potential's_step_mV": [0.0, 43.6, 186.6, 128.8, 0.0]}, "r²SCAN+rVV10_structure_in_the_first_hollow": {"cell_A": [[2.5036, -1.4454, 0.0], [2.5036, 1.4454, 0.0], [0.0, 0.0, 32.0]], "fractional_positions": {"N": "0.0000 0.0000 0.2390; 0.3333 0.3333 0.3085; 0.3333 0.3333 0.3862; 0.0000 0.0000 0.4556; 0.3333 0.3333 0.5444; 0.6667 0.6667 0.6138; 0.6667 0.6667 0.6915; 0.3333 0.3333 0.7610", "Si": "0.3333 0.3333 0.2544; 0.3333 0.3333 0.4403; 0.6667 0.6667 0.5597; 0.6667 0.6667 0.7456", "Mo": "0.6667 0.6667 0.3473; 0.0000 0.0000 0.6527"}}, "run_times": ["r²SCAN+rVV10 relaxation in VASP, 7 runs (7 to 14 atoms): 124 to 822 s each on 16 vCPUs (AMD EPYC, Intel Xeon).", "r²SCAN+rVV10 relaxation in VASP, 4 runs (14 atoms): 582 to 1,086 s each on 32 vCPUs (AMD EPYC, Intel Xeon).", "r²SCAN+rVV10 single point and bands in VASP (14 atoms): 265 s on 32 vCPUs (AMD EPYC).", "r²SCAN+rVV10 single points in VASP (14 atoms): 1,854 s on 16 vCPUs (AMD EPYC).", "rev-vdW-DF2 relaxation in VASP, 2 runs (7 atoms): 90 to 238 s each on 8 vCPUs (AMD EPYC).", "rev-vdW-DF2 relaxation in VASP, 7 runs (7 to 14 atoms): 178 to 1,242 s each on 16 vCPUs (AMD EPYC, Intel Xeon).", "rev-vdW-DF2 single point and bands in VASP (14 atoms): 194 s on 32 vCPUs (AMD EPYC).", "rev-vdW-DF2 single point and bands with spin–orbit coupling in VASP (14 atoms): 744 s on 32 vCPUs (AMD EPYC).", "rev-vdW-DF2 single points in VASP (14 atoms): 382 s on 16 vCPUs (AMD EPYC).", "optB86b-vdW relaxation in VASP, 2 runs (7 atoms): 76 to 247 s each on 8 vCPUs (AMD EPYC).", "optB86b-vdW relaxation in VASP, 7 runs (7 to 14 atoms): 184 to 870 s each on 16 vCPUs (AMD EPYC, Intel Xeon).", "optB86b-vdW single point and bands in VASP (14 atoms): 150 s on 32 vCPUs (AMD EPYC).", "optB86b-vdW single points in VASP (14 atoms): 784 s on 16 vCPUs (AMD EPYC).", "LDA relaxation in VASP, 2 runs (7 atoms): 56 to 139 s each on 8 vCPUs (AMD EPYC).", "LDA relaxation in VASP, 7 runs (7 to 14 atoms): 165 to 965 s each on 16 vCPUs (AMD EPYC).", "LDA single point and bands in VASP (14 atoms): 127 s on 32 vCPUs (AMD EPYC).", "LDA single points in VASP (14 atoms): 355 s on 16 vCPUs (AMD EPYC).", "HSE06-D3(BJ) single point in VASP, 3 runs (14 atoms): 709 to 1,450 s each on 32 vCPUs (AMD EPYC).", "r²SCAN+rVV10 single points with spin in VASP (14 atoms): 1,050 s on 16 vCPUs (Intel Xeon).", "r²SCAN+rVV10 single points of the layers, together and alone, in VASP (14 atoms): 507 s on 16 vCPUs (AMD EPYC)."]}